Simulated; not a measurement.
{"formula": "CuAlP2S6", "space_group": "R3", "property": "dielectric response", "method": {"name": "r²SCAN perturbation theory for the field, and r²SCAN+rVV10 finite displacements for the vibrations, at 0 K", "program": "dft", "known_error": "In our tests against measurements, in r²SCAN, electronic permittivities over 5, in transition metals' compounds, were typically 16% too high (12 crystals), and static ones under 20 in those compounds were 13% off (10, mostly measured at room temperature)."}, "notes": ["Our six compounds of Cu had electronic permittivities 15 to 38% too high.", "The indices and the reflectance, at normal incidence, hold well below the gap and above the vibrations, and the polarisability is by Clausius and Mossotti's relation. A single permittivity is a mean over directions, and the single index and the reflectance follow from the mean electronic permittivity. The principal indices are listed lowest first, and the birefringence is their spread.", "Tensors have x along a and y in the plane of a and b, and a Born tensor is that of the atom at its site's listed position, with a row for each direction of the field. An element's sites are numbered in the structure's order.", "The listed frequencies are harmonic, at Γ and transverse, with each degenerate set given once. Stability away from Γ wasn't calculated.", "The static permittivity is for a cell that keeps its shape, so it leaves out any part from a piezoelectric strain.", "The remaining notes are on the crystal's structure and ground state.", "r²SCAN+rVV10 puts Cu's and Ag's filled d levels too high, so such a compound's gap is typically 0.6 to 1.1 eV too narrow, and can close."], "values": {"static_permittivity": 8.97, "electronic_permittivity": 6.26, "ionic_permittivity": 2.71, "refractive_index": 2.5, "principal_refractive_indices": [2.064, 2.695, 2.695], "birefringence": 0.631, "reflectance_below_the_gap": 0.184, "electronic_polarisability_Å3_per_formula_unit": 30.1, "static_permittivity_tensor": [[11.0, 0, 0], [0, 11.0, 0], [0, 0, 4.94]], "electronic_permittivity_tensor": [[7.26, 0, 0], [0, 7.26, 0], [0, 0, 4.26]], "born_charges_e": [{"site": "Cu", "mean": 0.37, "tensor": [[0.31, -0.17, 0], [0.17, 0.31, 0], [0, 0, 0.5]]}, {"site": "Al", "mean": 3.07, "tensor": [[3.58, 0.34, 0], [-0.34, 3.58, 0], [0, 0, 2.04]]}, {"site": "P1", "mean": 2.1, "tensor": [[2.69, 0, 0], [0, 2.69, 0], [0, 0, 0.91]]}, {"site": "P2", "mean": 2.16, "tensor": [[2.77, -0.62, 0], [0.62, 2.77, 0], [0, 0, 0.93]]}, {"site": "S1", "mean": -1.4, "tensor": [[-2.09, -0.4, 0.02], [-0.44, -1.33, 0.18], [-0.05, 0.1, -0.78]]}, {"site": "S2", "mean": -1.17, "tensor": [[-1.57, -0.4, -0.34], [-0.66, -1.25, 0.17], [-0.09, 0.1, -0.68]]}], "infrared_active_frequencies_cm-1": [64, 87, 147, 148, 194, 198, 217, 246, 258, 294, 311, 337, 365, 393, 455, 541, 566, 575], "permittivity_that_each_adds": [0.05, 0.03, 0.03, 0.62, 0.1, 0.0, 0.11, 0.32, 0.0, 0.0, 0.79, 0.15, 0.04, 0.04, 0.06, 0.18, 0.0, 0.19], "other_optical_frequencies_cm-1": [], "highest_polar_longitudinal_frequency_cm-1": 591}, "structure": {"cell": {"a": 5.952, "c": 19.341}, "sites": [["Cu", "3a", 0, 0, 0], ["Al", "3a", 0, 0, 0.4106], ["P", "3a", 0, 0, 0.6802], ["P", "3a", 0, 0, 0.793], ["S", "9b", 0.0055, 0.3501, 0.1514], ["S", "9b", 0.0191, 0.6426, 0.9856]], "relaxed_in": "r²SCAN+rVV10", "starting_structure": "a calculated one, made by putting other elements into a structure from the Materials Project or the Crystallography Open Database and relaxing it with the learned potential PET-OMat"}, "ground_state": {"method": "r²SCAN+rVV10", "program": "dft", "energy_above_hull_meV_per_atom": 3, "magnetic_order": "none"}, "notes_on_the_results": {"notes": ["Of the 2.71 that the ions add to the mean permittivity, 0.79 comes from the vibration at 311 cm⁻¹ (kinetic energy 62% S and 33% Al), 0.62 from that at 148 cm⁻¹ (80% S) and 0.32 from that at 246 cm⁻¹ (47% S, 30% Al and 19% P). The polar vibrations' mean frequency, weighted by what each adds and taken over inverse squares, is 226 cm⁻¹. That leaves out those under 147 cm⁻¹, which together add only 0.08.", "The lowest optical vibration's kinetic energy is 80% Cu and 13% S, and the highest one's 60% P and 39% S."]}, "run_times": {"this_property": ["r²SCAN+rVV10 finite-difference Γ-point phonons with their ground state (10 atoms, 81 k-points): 3.0 min on 4 vCPUs (Intel Xeon 6975P-C).", "r²SCAN DFPT permittivity and Born charges with their ground state (10 atoms, 81 k-points, further k-points of its own for the field's response): 29 s on 4 vCPUs (Intel Xeon 6975P-C).", "Together these used 14 vCPU-minutes."]}}